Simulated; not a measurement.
{"formula": "ScMn6GaSn5", "space_group": "P-6m2", "property": "electric field gradients and quadrupole couplings", "method": {"name": "r²SCAN", "program": "dft", "known_error": "In our tests on 74 crystals, none a known magnet or with a U, 83 quadrupole couplings lay typically 10% from the measured ones, but small ones can be far off, and in four salts with nearly degenerate d orbitals Fe's Mössbauer splittings were mostly 1.6 to 3 times too large."}, "notes": ["The gradients are for atoms at rest. Vzz is the tensor's principal value of largest size. A coupling is the size of eQVzz/h, for the isotope's tabulated quadrupole moment Q (Stone, IAEA, INDC(NDS)-0833, 2021). A site's number counts its element's sites in the structure's order.", "Spin–orbit coupling is left out, which can move the gradients at and beside Sn. In our tests it moved some heavy elements' by next to nothing, and Bi's in Bi₂Se₃ by over half.", "The remaining notes are on the crystal's structure and ground state.", "r²SCAN puts grey tin, the reference for Sn, about 0.1 eV per atom too far below white tin, the metal (against the real difference in Mehl et al., arXiv:2010.07168). So a metal's formation energy can be about 0.1 eV too high for each Sn atom, as our fit to measured intermetallics also finds, with a wide scatter. That changes its energy above the hull only where elemental Sn is a competing phase.", "A non-collinear magnetic order, of which none was calculated, may be lower.", "r²SCAN can give a metal moments that are too large, or that the real one lacks, and can choose the wrong order.", "r²SCAN's large moments on Mn made several metals' volumes over 5% too large in our tests."], "caution": "The crystal's structure or ground state is in some doubt; see the notes after the results.", "values": {"sites": {"Sc": {"Vzz_1e21_V_per_m2": -0.88, "asymmetry": 0.43, "isotope": "45Sc", "quadrupole_coupling_size_MHz": 4.66, "highest_NQR_line_MHz": 0.98}, "Mn": {"Vzz_1e21_V_per_m2": -4.74, "asymmetry": 0.61, "isotope": "55Mn", "quadrupole_coupling_size_MHz": 37.8, "highest_NQR_line_MHz": 10.7}, "Ga": {"Vzz_1e21_V_per_m2": -9.49, "asymmetry": 0.36, "Vzz_axis": "along c", "isotope": "69Ga", "quadrupole_coupling_size_MHz": 39.3, "highest_NQR_line_MHz": 20.1}, "Sn1": {"Vzz_1e21_V_per_m2": -19.9, "asymmetry": 0.3}, "Sn2": {"Vzz_1e21_V_per_m2": -14.4, "asymmetry": 0.26}, "Sn3": {"Vzz_1e21_V_per_m2": -19.4, "asymmetry": 0.19}, "Sn4": {"Vzz_1e21_V_per_m2": 3.17, "asymmetry": 0.07}}}, "structure": {"cell": {"a": 5.544, "c": 8.899}, "sites": [["Sc", "1a", 0, 0, 0], ["Mn", "6n", 0.4976, 0.5024, 0.2406], ["Ga", "1c", "1/3", "2/3", 0], ["Sn", "1d", "1/3", "2/3", 0.5], ["Sn", "1e", "2/3", "1/3", 0], ["Sn", "1f", "2/3", "1/3", 0.5], ["Sn", "2g", 0, 0, 0.3311]], "relaxed_in": "r²SCAN", "starting_structure": "a calculated one, made by putting other elements into a structure from the Materials Project or the Crystallography Open Database and relaxing it with the learned potential PET-OMat"}, "ground_state": {"method": "r²SCAN", "program": "dft", "energy_above_hull_meV_per_atom": 9, "magnetic_order": "antiferromagnetic", "kind_of_order_is_decided_in_this_method": false}, "notes_on_the_results": {"notes": ["By Löwdin's projections, Ga's p orbital along the axis of Vzz holds 1.06 electrons, and the two across it 0.85 each on average. These counts move charge from anions to cations, so they compare only between sites with like neighbours, and to about 0.03 electron. In our tests such counts followed large changes of a gradient, but not always those of about 10%.", "At Sc, Mn, Sn1, Sn2, Sn3 and Sn4, a coarser mesh of k-points may change the gradient by up to a quarter, or by 0.04 × 10²¹ V/m² where it is small.", "The gradients are those of the magnetic state, whose order, uneven filling of the orbitals or slight distortion can give a site a gradient or an asymmetry that the structure's symmetry forbids. Where it makes a site's atoms differ, the largest is given. Vzz runs from −4.74 to −3.47 at Mn. An NQR line leaves out the hyperfine field of that order, which would split it.", "The remaining notes are on the crystal's structure and ground state.", "The magnetic order is undecided, since the lowest states are too close to rank with confidence.", "In its magnetic order, a distortion strains the crystal by up to 0.3% and shifts atoms by up to 0.05 Å, which is averaged out in the structure that is given."]}, "run_times": {"this_property": ["r²SCAN single point with electric field gradients, 2 runs (26 atoms, spin-polarised): 3.7 min (128 k-points) and 3.9 min (224 k-points) on 16 vCPUs (AMD EPYC).", "r²SCAN single point (26 atoms, 300 k-points, spin-polarised): 6.2 min on 16 vCPUs (AMD EPYC).", "Together these used 3.7 vCPU-hours."]}}